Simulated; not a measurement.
{"formula": "Ra2PbThO6", "space_group": "R-3", "property": "refractive index and optical absorption", "method": {"name": "r²SCAN with spin–orbit coupling, by independent particles, with the shift that would give HSE06's gap without the coupling, and without excitons, local fields or phonons", "program": "dft", "known_error": "In our tests it missed 15 measured gaps of compounds of Tl, Pb or Bi by 0.4 eV on average, mostly too low, and eight refractive indices were 4% too high."}, "notes": ["Each transition is smeared by 0.1 eV, which limits how well an onset is placed.", "The remaining notes are on the crystal's structure and ground state.", "Nearly all the compounds of Ra from which the hull is built are copies of like elements' compounds, so a missing competing phase is likelier than usual.", "The gap in r²SCAN is typically 20 to 30% too narrow, by our tests.", "With spin–orbit coupling a gap in r²SCAN is usually too narrow, so it needn't be nearer the real one than the gap without."], "structure": {"cell": {"a": 6.302, "c": 15.339}, "sites": [["Ra", "6c", 0, 0, 0.2494], ["Pb", "3a", 0, 0, 0], ["Th", "3b", 0, 0, 0.5], ["O", "18f", 0.008, 0.4641, 0.7485]], "relaxed_in": "r²SCAN", "starting_structure": "a guess, made by putting other elements into another crystal's structure, with its cell estimated from like compounds, by learned potentials and a fit to DFT's volumes"}, "values": {"refractive_index_at_long_wavelengths": 2.07, "electronic_permittivity": 4.28, "refractive_index_at_589_nm": 2.13, "refractive_index_at_589_nm_by_polarisation": {"across c": 2.13, "along c": 2.12}, "birefringence_at_long_wavelengths": 0.011, "birefringence_at_589_nm": 0.012, "abbe_number": 24, "onset_of_direct_absorption_at_1_per_μm_eV": 4.28, "onset_above_band_gap_eV": 0.89, "onset_of_direct_absorption_at_10_per_μm_eV": 4.28, "direct_absorption_at_589_nm_per_μm": 0, "efficiency_of_an_ideal_solar_cell_0.5_μm_thick_by_direct_absorption_percent": 0.0}, "ground_state": {"method": "r²SCAN", "program": "dft", "energy_above_hull_meV_per_atom": 8, "magnetic_order": "none"}, "notes_on_the_results": {"notes": ["Every transition is moved up by 1.01 eV, which without the coupling would make the least direct gap 4.26 eV, as in HSE06. The coupling widens r²SCAN's least direct gap by 0.02 eV, to 3.26 eV, which the shift makes 4.28 eV. It narrows r²SCAN's band gap by 0.28 eV, and the same change turns the 3.66 eV in HSE06 into 3.38 eV.", "Up to 11 eV, the mean ε₂, smoothed by 0.1 eV, has peaks of 3.9 at 4.5 eV and 8.0 at 8.7 eV.", "Without the coupling, by the same functional and shift, absorption would reach 1 per μm at 4.26 eV, which is 0.60 eV above its band gap of 3.66 eV; the index at 589 nm would be 2.12; the Abbe number would be 25.6; a film's efficiency would be 0.0%."]}, "run_times": {"this_property": ["r²SCAN single point (10 atoms, 4×4×4 k-mesh): 7 s on 4 vCPUs (Intel Xeon).", "HSE06 single point with band energies (10 atoms, 4×4×4 k-mesh, bands at 3 k-points): 21 s on 16 vCPUs (Intel Xeon).", "r²SCAN+SOC single point with band energies (10 atoms, 4×4×4 k-mesh, with a search for the band edges over many further k-points): 1.8 min on 16 vCPUs (Intel Xeon).", "r²SCAN+SOC single point with independent-particle optics (10 atoms, 5×5×5 k-mesh, 15×15×15 k-mesh for the optics, 116 empty bands): 41 min on 16 vCPUs (Intel Xeon).", "r²SCAN single point with independent-particle optics (10 atoms, 5×5×5 k-mesh, 15×15×15 k-mesh for the optics, 58 empty bands): 3.0 min on 16 vCPUs (Intel Xeon).", "r²SCAN single point with independent-particle optics (10 atoms, 98 k-points, 58 empty bands, k·p interpolation between the k-points): 7.3 min on 4 vCPUs (Intel Xeon).", "Together these used 13 vCPU-hours."]}}